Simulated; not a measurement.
{"material": "amorphous Sn₅₆Ga₂₂Zn₁₃In₉ oxide", "family": "amorphous oxide semiconductors", "design": {"base": "Sn", "second": "Zn", "second_percent": 13, "third": "In", "third_percent": 9, "fourth": "Ga", "fourth_percent": 22}, "nominal_atomic_percent": {"Ga": 8.1, "In": 3.31, "O": 63.17, "Sn": 20.63, "Zn": 4.79}, "method": "One cell of this glass, which learned potentials quenched from the melt and DFT then relaxed. One cell's values scatter about the glass's. Springs kept the hot anions from pairing. So fast a quench leaves more disorder than a real glass has, and the composition may really crystallise or unmix. VASP then calculated the cells in r²SCAN+rVV10 at one k-point, without spin. A cell counts as relaxed if no force is over 0.15 eV/Å. A learned potential proposes how the ions follow a strain or a field, and directions in which it slides are pinned. That can leave one cell's modulus a fifth too high. The moduli are Voigt's averages, an upper bound. Neighbours are counted within 1.32 times the cation's usual distance to its three nearest anions, and their means are over the cations. The mean bond length averages each kind of bond's median. The formation energy is from the elements' crystals and molecules, whose runs had their own cutoff and k-meshes, with no correction. The electrons' responses are plain r²SCAN's. ε∞ is from our DFT code, by perturbation theory on a 3×3×3 mesh, with the cells as VASP had relaxed them. The ions' part of κ is VASP's, with Born charges from a finite field at one k-point. The spectrum is VASP's, of independent electrons on a 3×3×3 mesh, with the empty bands raised by HSE06's shift. Tauc's line is fitted where α is 30,000 to 200,000 per cm, and no gap is given where it ends well below the cells' lowest transitions. The index is at 633 nm, from our DFT code's ε∞, with that spectrum's dispersion.", "check_against_measurements": {"summary": "Against measurements on dense films and bulk glasses of oxides and oxynitrides, this method's mean error, and its root-mean-square error in a change, were: density 1% low and 5% (45 cases); Young's modulus 18% low and 21% (29 cases); index 1% high and 3% (34 cases); dielectric constant κ 3% low and 37% (76 cases); Tauc gap 13% low and 23% (31 cases, and 1 with no value). Over amorphous materials of all sorts, they were 1% high and 2% for 50 bond lengths, and 1% high and 13% for 53 coordination numbers. No formation energy or thermal conductivity was compared. Those cases had ε∞ from VASP's finite field at one k-point, so the index and κ with our DFT code's ε∞ haven't been compared with measurements.", "properties": {"density": {"bar": "met", "least_change_taken_as_resolved": "12%"}, "Young's modulus": {"bar": "missed, with an error in a change of 21% (23% among films), against a bar of 11% and 64% for predicting no change", "least_change_taken_as_resolved": "26%"}, "refractive index": {"bar": "missed, with an error in a change of 4.1% among films, against a bar of 3.5% and 19% for predicting no change", "least_change_taken_as_resolved": "7%"}, "dielectric constant κ": {"bar": "missed, with an error in a change of 37% (45% among films), against a bar of 15% and 90% for predicting no change", "least_change_taken_as_resolved": "57%"}, "mean bond length": {"bar": "missed, with an error in a change of 2.7% among films, against a bar of 2% and 22% for predicting no change", "least_change_taken_as_resolved": "4%"}, "mean coordination number": {"bar": "missed, with an error in a change of 13% (15% among films), against a bar of 10% and 69% for predicting no change", "least_change_taken_as_resolved": "17%"}}}, "atoms_in_the_cell": {"Ga": 9, "In": 3, "O": 65, "Sn": 21, "Zn": 5}, "density_g_per_cm3": 6.277, "youngs_modulus_gpa": 120.344, "mean_coordination": 5.421, "mean_bond_length_angstrom": 2.032, "formation_energy_ev_per_atom": -1.774, "static_dielectric_constant": 13.875, "refractive_index": 2.107, "bulk_modulus_gpa": 110.435, "shear_modulus_gpa": 45.641, "electronic_dielectric_constant": 4.224, "hse06_gap_between_levels_at_gamma_ev": 2.162, "failures": [], "structure_from_the_learned_potential": {"cubic_cell_side_angstrom": 10.872, "positions_angstrom": {"Ga": [[5.393, 1.781, 2.202], [0.271, 9.954, 7.524], [8.45, 0.167, 1.861], [6.264, 10.16, 7.657], [6.711, 2.492, 8.149], [6.692, 0.528, 10.641], [4.049, 7.345, 8.004], [4.208, 9.998, 3.001], [3.179, 2.804, 4.002]], "In": [[0.662, 0.822, 4.668], [8.144, 7.769, 8.023], [4.145, 3.018, 10.657]], "O": [[8.18, 6.232, 9.61], [2.885, 0.633, 7.988], [1.634, 4.752, 1.276], [10.157, 8.302, 8.11], [5.066, 8.927, 1.795], [4.84, 6.955, 6.318], [4.522, 4.988, 0.105], [5.376, 0.283, 6.426], [10.25, 3.198, 9.137], [10.004, 10.099, 1.307], [2.301, 6.451, 7.862], [6.208, 7.038, 0.483], [3.806, 1.426, 1.021], [8.922, 1.998, 2.454], [0.038, 0.557, 8.691], [1.544, 10.314, 5.932], [7.109, 4.69, 1.355], [7.727, 0.946, 5.032], [7.98, 4.64, 4.398], [6.1, 6.801, 3.4], [1.818, 10.326, 10.825], [3.354, 1.839, 5.668], [1.593, 7.259, 10.84], [10.289, 2.407, 5.234], [9.708, 4.24, 0.708], [4.927, 10.592, 10.1], [7.979, 9.51, 3.17], [9.381, 7.947, 4.764], [9.942, 0.061, 6.474], [3.279, 6.541, 2.588], [1.607, 9.055, 8.425], [8.552, 1.149, 0.03], [2.427, 10.028, 2.48], [2.146, 6.649, 5.016], [0.547, 1.874, 0.595], [2.026, 4.19, 4.41], [7.538, 9.236, 6.582], [7.355, 9.46, 0.308], [10.683, 5.668, 9.598], [6.177, 2.396, 0.385], [6.601, 0.436, 1.749], [10.486, 5.368, 3.734], [6.168, 3.205, 6.488], [7.43, 3.796, 9.459], [4.856, 2.67, 8.715], [2.326, 3.277, 9.625], [8.805, 7.296, 1.813], [8.08, 5.949, 6.904], [6.999, 0.722, 8.696], [3.845, 8.041, 9.82], [6.416, 8.625, 8.715], [4.387, 3.426, 2.65], [4.104, 9.236, 7.591], [4.085, 9.076, 4.611], [4.62, 0.794, 3.628], [10.208, 10.335, 3.901], [0.782, 7.652, 2.531], [4.857, 5.019, 4.693], [5.431, 5.899, 8.496], [6.576, 2.749, 3.56], [1.807, 1.746, 3.246], [8.585, 3.032, 7.235], [10.602, 5.422, 6.722], [1.208, 3.064, 7.035], [3.499, 4.376, 6.925]], "Sn": [[8.159, 2.999, 0.762], [1.707, 5.068, 6.272], [3.514, 10.541, 6.119], [1.444, 5.758, 3.133], [5.407, 5.019, 6.651], [9.135, 4.739, 8.364], [1.992, 0.843, 1.463], [8.632, 10.03, 5.167], [9.997, 8.62, 2.805], [3.113, 10.04, 9.313], [5.579, 8.742, 10.55], [6.949, 8.107, 2.084], [10.316, 2.018, 7.403], [3.069, 2.584, 7.718], [6.091, 4.694, 3.152], [8.516, 2.657, 4.326], [6.339, 5.387, 10.264], [4.111, 7.021, 4.4], [0.871, 7.271, 8.996], [0.627, 3.757, 10.674], [9.321, 5.973, 5.183]], "Zn": [[1.845, 8.659, 1.223], [9.354, 6.122, 0.413], [3.037, 6.073, 0.591], [10.414, 0.396, 10.545], [5.806, 1.622, 5.13]]}}, "structure_relaxed_by_dft": {"cubic_cell_side_angstrom": 10.853, "positions_angstrom": {"Ga": [[5.402, 1.787, 2.186], [0.255, 9.914, 7.506], [8.467, 0.185, 1.881], [6.227, 10.126, 7.647], [6.707, 2.473, 8.125], [6.696, 0.512, 10.627], [4.058, 7.316, 7.996], [4.182, 9.996, 2.994], [3.183, 2.801, 3.981]], "In": [[0.689, 0.828, 4.643], [8.11, 7.747, 8.007], [4.137, 3.021, 10.65]], "O": [[8.179, 6.224, 9.595], [2.879, 0.637, 7.979], [1.64, 4.74, 1.274], [10.126, 8.269, 8.101], [5.052, 8.921, 1.794], [4.853, 6.952, 6.3], [4.516, 4.989, 0.097], [5.355, 0.294, 6.416], [10.217, 3.171, 9.124], [10.015, 10.07, 1.308], [2.3, 6.423, 7.854], [6.2, 7.022, 0.492], [3.802, 1.405, 1.007], [8.922, 2.014, 2.464], [0.062, 0.549, 8.672], [1.521, 10.285, 5.925], [7.109, 4.69, 1.348], [7.711, 0.944, 5.011], [7.954, 4.647, 4.392], [6.1, 6.803, 3.395], [1.804, 10.31, 10.798], [3.298, 1.824, 5.652], [1.556, 7.245, 10.83], [10.283, 2.395, 5.234], [9.696, 4.243, 0.703], [4.918, 10.57, 10.077], [7.961, 9.495, 3.177], [9.377, 7.942, 4.777], [9.878, 0.043, 6.491], [3.283, 6.53, 2.581], [1.609, 9.025, 8.404], [8.556, 1.143, 0.038], [2.392, 10.024, 2.488], [2.147, 6.643, 5.015], [0.536, 1.879, 0.579], [2.021, 4.185, 4.403], [7.496, 9.197, 6.557], [7.344, 9.433, 0.296], [10.683, 5.636, 9.571], [6.175, 2.394, 0.387], [6.604, 0.424, 1.762], [10.461, 5.357, 3.736], [6.156, 3.182, 6.457], [7.428, 3.784, 9.437], [4.855, 2.66, 8.706], [2.325, 3.275, 9.608], [8.8, 7.295, 1.822], [8.022, 5.919, 6.888], [7.0, 0.703, 8.679], [3.821, 8.013, 9.818], [6.377, 8.577, 8.703], [4.377, 3.437, 2.613], [4.103, 9.217, 7.58], [4.07, 9.072, 4.608], [4.595, 0.822, 3.622], [10.185, 10.339, 3.895], [0.794, 7.635, 2.552], [4.851, 5.006, 4.675], [5.43, 5.883, 8.48], [6.571, 2.757, 3.538], [1.792, 1.772, 3.21], [8.567, 3.016, 7.203], [10.571, 5.417, 6.714], [1.205, 3.081, 7.045], [3.521, 4.368, 6.896]], "Sn": [[8.162, 2.997, 0.762], [1.714, 5.061, 6.266], [3.494, 10.525, 6.115], [1.443, 5.734, 3.123], [5.437, 5.016, 6.625], [9.123, 4.723, 8.348], [1.979, 0.851, 1.444], [8.604, 10.01, 5.163], [9.994, 8.607, 2.824], [3.102, 10.02, 9.297], [5.555, 8.719, 10.54], [6.945, 8.108, 2.076], [10.305, 2.005, 7.39], [3.071, 2.589, 7.706], [6.081, 4.701, 3.13], [8.504, 2.665, 4.34], [6.338, 5.375, 10.247], [4.106, 7.017, 4.393], [0.868, 7.25, 8.976], [0.628, 3.76, 10.646], [9.293, 5.97, 5.18]], "Zn": [[1.809, 8.659, 1.214], [9.342, 6.128, 0.422], [3.042, 6.087, 0.587], [10.405, 0.375, 10.514], [5.798, 1.616, 5.112]]}}, "run_times": ["r²SCAN response to a field in our DFT code, 4 runs (98 to 103 atoms): 29 to 35 s each on one H100."]}